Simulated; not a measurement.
{"formula": "CaF2", "space_group": "Fm-3m", "property": "Bader charges", "method": {"name": "r²SCAN, with Bader's analysis of the density", "program": "our DFT code", "known_error": "In our tests on over 100 crystals, our DFT code's and VASP's mean charges of an element differed by 0.01 e in the median, and by about 0.3 e at most, in perchlorates, where our DFT code's match a calculation with all the electrons."}, "notes": ["A Bader charge is not an oxidation state: in a salt it's usually smaller, and in an alloy it also counts how the atoms share the space.", "Our own script averages the atoms' charges, and gives any maximum of the density on a bond between two like atoms of a non-metal or metalloid to those atoms.", "The remaining notes are on the crystal's structure and ground state.", "The gap of a halide in r²SCAN is typically 25 to 35% too narrow, by our tests."], "caution": "The crystal's structure or ground state is in some doubt; see the notes after the results.", "values": {"mean_charges_e": {"Ca": 1.69, "F": -0.85}, "mean_basin_volumes_Å3": {"Ca": 11.3, "F": 14.5}}, "structure": {"cell": {"a": 5.439}, "sites": [["Ca", "4a", 0, 0, 0], ["F", "8c", 0.25, 0.25, 0.25]], "relaxed_in": "r²SCAN", "starting_structure": "a calculated one from the Open Quantum Materials Database"}, "ground_state": {"method": "r²SCAN", "program": "our DFT code", "energy_above_hull_meV_per_atom": 0, "magnetic_order": "none"}, "notes_on_the_results": {"notes": ["The remaining notes are on the crystal's structure and ground state.", "The crystal's relaxation began in space group Immm with 3 atoms in the primitive cell, and ended within 0.03 Å of the higher symmetry of space group Fm-3m.", "Only estimates put some other structures of this formula higher, so one may still be lower. They rest partly on a stored DFT result in our DFT code's r²SCAN+rVV10, shifted by a fit to the scale of our DFT code's r²SCAN, and partly on a structure that a learned potential relaxed, and DFT didn't."]}, "run_times": {"this_property": ["Our DFT code, r²SCAN single point with Bader charges (3 atoms, 10×10×10 k-mesh): 4 s on 4 vCPUs (AMD EPYC)."]}}